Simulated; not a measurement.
{"formula": "Na3NpO4", "space_group": "Fmmm", "property": "magnetic ground state among collinear orders", "method": {"name": "r²SCAN", "program": "dft", "known_error": "On compounds of Ce, Yb and the actinides in our tests, it told rightly whether a magnet has a net moment or is an antiferromagnet in 29 of 41, and gave moments to 30 of 43 that have no magnetic order."}, "notes": ["The moments are spins alone, and a site's is that within a sphere whose radius is about 0.4 of its atom's shortest bond.", "A label such as O3 counts that element's sites, in the structure's order.", "The values with spin–orbit coupling rest on a further run, with no atom moved and the spins started along c. All the others leave it out.", "A partly filled 5f shell has several states in r²SCAN, and a calculation can end in one that is up to 0.1 eV per atom above the lowest, with another gap and another ranking of the magnetic orders.", "The moments on neptunium are the spins alone, without the orbital moment, which opposes the spin and is usually as large or larger. The real moments on neptunium, and their order, may be quite different, or they may vanish.", "r²SCAN puts the filled 5f levels of neptunium too high and the empty ones too low, so the real gap may be much wider than r²SCAN's, as it was by 1.5 to 2 eV in our tests of three dioxides.", "With spin–orbit coupling a gap in r²SCAN is usually too narrow, so it needn't be nearer the real one than the gap without."], "caution": "Some of these results are doubtful; see the notes after them.", "structure": {"cell": {"a": 6.652, "b": 9.512, "c": 13.35}, "sites": [["Na", "8e", 0.25, 0.25, 0], ["Na", "8f", 0.25, 0.25, 0.25], ["Na", "8i", 0, 0, 0.1172], ["Np", "8i", 0, 0, 0.3688], ["O", "8d", 0.25, 0, 0.25], ["O", "8g", 0.2781, 0, 0], ["O", "16m", 0, 0.2071, 0.3724]], "relaxed_in": "r²SCAN", "starting_structure": "a measured one from the Crystallography Open Database"}, "values": {"magnetic_order": "antiferromagnetic", "kind_of_order_is_decided_in_this_method": true, "net_moment_μB_per_formula_unit": 0.0, "site_moments_μB": {"Np": [1.71, -1.71], "O3": [0.08, -0.08]}, "with_spin_orbit": {"sizes_of_spin_moments_μB": {"Np": 1.57}}, "without_it_on_the_same_k_points": {"sizes_of_spin_moments_μB": {"Np": 1.71}}, "list_of_orders_from_another_structure_or_filling": [{"order": "the ground state's order (spins opposed in none of the Np–Np pairs at 3.48 Å, half at 4.58 Å and half at 5.72 Å)", "energy_meV_per_magnetic_atom": -167}, {"order": "spins opposed in all of the Np–Np pairs at 3.48 Å, half at 4.58 Å and half at 5.72 Å", "energy_meV_per_magnetic_atom": -156}, {"order": "parallel spins", "energy_meV_per_magnetic_atom": 0}, {"order": "spins opposed in none of the Np–Np pairs at 3.48 Å, none at 4.58 Å and all at 5.72 Å", "energy_meV_per_magnetic_atom": 1.1}, {"order": "spins opposed in none of the Np–Np pairs at 3.48 Å, all at 4.58 Å and all at 5.72 Å", "energy_meV_per_magnetic_atom": 19.9}]}, "ground_state": {"method": "r²SCAN", "program": "dft", "energy_above_hull_meV_per_atom": 0}, "notes_on_the_results": {"notes": ["By their coarse meshes of k-points, the list's energies can be several meV off.", "Spins are parallel out to 3.50 Å, and opposed in half of the Np–Np pairs at 4.60 Å and in half at 5.72 Å. The spins form (111) layers 1.3 to 3.7 Å apart, two up and two down. The pairs that O bridges at over 140° are Np–O–Np at 4.60 Å (180°), half opposed.", "This is the lowest state found from 13 collinear starts. The list's distances and energies, per Np, are from rougher runs with fewer k-points, on the structure to which parallel spins first relaxed. With the two compared states relaxed and with the full k-points, this state lies 0.7 meV per Np below parallel spins. The list leaves out further states, from +11.8 up. In the list, the states at 0 and +1.1 are metals.", "Parallel spins gain 172 meV per Np by a distortion that changes the crystal's symmetry, to which an opposed order led, and the comparison allows for that. Much of that gain may come from another filling of the f orbitals, and not from the atoms' moves.", "In its magnetic order, a distortion strains the crystal by up to 0.4%, which is averaged out in the structure that is given.", "The list is from before parallel spins gained 172 meV per Np, so its differences hold much of that gain, and aren't couplings of the spins.", "The ground state's band edges weren't searched for again with spin–orbit coupling, so its gap with that may be too wide."]}}